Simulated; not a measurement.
{"formula": "ZnInPS", "space_group": "R3m", "property": "point defect", "of": {"defect": "O on P's site"}, "method": {"name": "r²SCAN supercell at one k-point, searched from several starting structures in PBEsol, corrected for its size, and set against HSE06's band edges", "program": "VASP 6.6.1, with our DFT code for the band edges and the permittivity, and pydefect 0.10.1 for the correction"}, "notes": ["Charges from +1 to −1 were calculated, in a supercell of 48 atoms whose images lie 10.6 Å apart. There, at one mean-value k-point, away from Γ, VASP relaxed ten defect structures with PBEsol, and then, with r²SCAN, the best at each charge that the defect held. A relaxation stops, often at its first step in the second functional, once it is predicted to gain under 4 meV more in the first or 8 meV in the second, and that gain is counted. One that runs out of steps may have up to 50 meV left. The size correction (after Kumagai and Oba) uses a static permittivity of 10.3 to 11.5 by axis.", "Only the nearest neighbours are listed, so longer bonds may be left out.", "The remaining notes are on the crystal's structure and ground state.", "The gap in r²SCAN is typically 20 to 30% too narrow, by our tests."], "caution": "Some of these results are doubtful; see the notes after them.", "structure": {"cell": {"a": 4.033, "c": 19.538}, "sites": [["Zn", "3a", 0, 0, 0], ["In", "3a", 0, 0, 0.4977], ["P", "3a", 0, 0, 0.1196], ["S", "3a", 0, 0, 0.6279]], "relaxed_in": "r²SCAN", "starting_structure": "a calculated one from the Alexandria database"}, "values": {"host_band_gap_eV": 1.69, "stable_charges": [1, -1], "further_charges_may_be_stable": true, "transition_levels": [{"charges": "+1/-1", "above_valence_band_eV": 1.41, "below_conduction_band_eV": 0.28}], "formation_energy_with_fermi_level_at_valence_band_top_eV": {"+1": 0.06, "-1": 2.88}, "formation_energy_with_fermi_level_in_mid_gap_eV": 0.9, "growth_for_these_energies": {"favours_the_defect": "most", "chemical_potentials_from_elements_at_0_K_eV": {"O": -3.21, "P": -0.76}, "in_equilibrium_with": ["the phases into which the crystal would decompose, in its place", "elemental In", "solid InP from the Materials Project", "solid In₃(PO₄)₂ from the Materials Project"]}}, "ground_state": {"method": "r²SCAN", "program": "our DFT code", "energy_above_hull_meV_per_atom": 67, "magnetic_order": "none"}, "notes_on_the_results": {"notes": ["Aligned by the mean electrostatic potential, HSE06's valence-band top lies 0.27 eV below r²SCAN's, and its conduction-band bottom 0.18 eV above r²SCAN's, whose gap is 1.24 eV with the supercell's settings. Unless it is said below, a deep level stays put while those edges move, so its depth changes by that edge's shift.", "The level (+1/−1) is where those two charges cross, but the charge 0 may be stable between them, since the search for a trapped electron found only one that has at most a quarter of its orbital on any one atom, and whose depth this method can't give. The charge of −1 may not be stable at all, since the state at a charge of 0 may lie lower.", "At a charge of +1, it has 3 In at 2.17 Å, where P had 1 Zn at 2.34 Å and 3 In at 2.49 Å (of which 1 Zn is now 3.18 Å away), and lies 0.4 Å off the site. At a charge of −1, it has 1 Zn at 1.94 Å and 3 In at 2.20 to 2.34 Å, where P had 1 Zn at 2.34 Å and 3 In at 2.49 Å, and lies 0.5 Å off the site.", "These energies put the crystal 67 meV per atom above its competing phases of other formulas, so it is taken as level with them, which narrows the chemical potentials' range or fixes them.", "These further numbers aren't settled. A state at a charge of 0 isn't counted, since a carrier might trap itself more deeply. If it is counted, then by r²SCAN's own states, at +1, 0 and −1, the metastable (+1/0) lies 0.21 eV below the conduction-band bottom. At a charge of 0 the search for a trapped electron found one that is bound by 0.28 eV, but only 16% of it lies on its leading atom. The distortion that traps the electron costs 0.46 eV, so that its light would peak at 0.95 eV.", "O₂ is taken as no richer than at 1000 K and 1 bar, and all else is at 0 K. No growth is in equilibrium with so unstable a crystal. Its own atoms' chemical potentials are on average 0.07 eV higher than those that are used, and one element's may be many times that, which would shift the formation energies, but not the levels."], "on_the_method": {"known_error": "Twenty donors' levels were 0.15 eV from measured ones on average, but the seven deeper than 0.1 eV were 0.4 off and the worst 1.4; formation energies were 0.5 eV off for Schottky and Frenkel pairs, nearly all in halides, and a like calculation of neutral oxygen vacancies was 0.8 eV off."}}, "run_times": {"this_property": ["Our DFT code, r²SCAN single point (4 atoms, 108 k-points): 3 s on 4 vCPUs (AMD EPYC).", "Our DFT code, HSE06 single point (4 atoms, 196 k-points): 11 s on 16 vCPUs (AMD EPYC).", "Our DFT code, r²SCAN single point with band energies (4 atoms, 196 k-points, bands at 4 k-points): 3 s on 4 vCPUs (AMD EPYC).", "Our DFT code, r²SCAN DFPT Γ-point phonons, permittivity and Born charges with their ground state (4 atoms, 256 k-points, 864-point k-mesh for the density and further k-points of its own for the field's response): 21 s on 16 vCPUs (AMD EPYC).", "pydefect, finite-size charge corrections, 15 runs: 2 to 4 s each on 4 vCPUs (AMD EPYC), summing to 42 s.", "Its runs, timed or not, include those on the perfect crystal, and any on an element, but not those behind its hull of competing phases."]}}